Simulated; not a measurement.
{"formula": "LiVO2(TeO3)", "space_group": "P2_12_12_1", "property": "large polarons", "method": {"name": "r²SCAN, by Fröhlich's model and Feynman's solution of it, from the band masses, the Born charges and the vibrations at Γ", "program": "dft", "known_error": "In our tests on six simple semiconductors and halides, the electrons' coupling lay within 20% of the value that follows from measurements in five (listed by Devreese, arXiv:cond-mat/0004497) and was half of it in CuCl (whose measured phonon we took from memory), and holes, edges of d or f bands and compounds of Pb, Bi or Po weren't tested."}, "notes": ["Spin–orbit coupling is left out. Where the edge is made of the p, d or f levels of Te, it can change a mass severalfold, and the other values change with the mass.", "Masses are in electron masses, at the polar phonons' energy from each band edge, and α is the Fröhlich coupling. The model leaves out short-range forces, which can trap a carrier whatever its α.", "Here k is in the reciprocal vectors of the cell that is given.", "The remaining notes are on the crystal's structure and ground state.", "In a chromate or an alkali metal's vanadate, the gap in r²SCAN can be too wide, as four were by 15 to 23% in our tests."], "caution": "Some of these results are doubtful; see the notes after them.", "structure": {"cell": {"a": 5.131, "b": 8.329, "c": 9.579}, "sites": [["Li", "4a", 0.0372, 0.1197, 0.0263], ["V", "4a", 0.0421, 0.4769, 0.1481], ["Te", "4a", 0.0374, 0.1844, 0.6468], ["O", "4a", 0.1591, 0.5079, 0.3094], ["O", "4a", 0.1644, 0.0233, 0.5315], ["O", "4a", 0.1834, 0.6762, 0.0812], ["O", "4a", 0.2157, 0.1004, 0.8079], ["O", "4a", 0.2128, 0.3246, 0.0895]], "relaxed_in": "r²SCAN", "starting_structure": "a calculated one from the Materials Project"}, "values": {"electron_frohlich_coupling": null, "electron_polaron_binding_meV": null, "electron_polaron_mass_m_e": null, "hole_frohlich_coupling": 4.99, "hole_polaron_binding_meV": 303, "hole_polaron_mass_m_e": 14, "mean_longitudinal_polar_phonon_meV": 56}, "ground_state": {"method": "r²SCAN", "program": "dft", "energy_above_hull_meV_per_atom": 0, "magnetic_order": "none"}, "notes_on_the_results": {"notes": ["ε∞ is 4.39 and ε₀ is 16.1, and 1/ε∞ − 1/ε₀, as a mean over directions, is 0.165. The longitudinal polar modes that screen most lie between 17 and 111 meV. One mean stands for them only roughly.", "Electrons, at a point near k = (0.39, 0, 0): the conductivity mass is 13, and α uses ⟨√m⟩² = 19, over 2 bands. Summed over the polar modes, α is 11.74, and with a mean phonon of 57 meV the length √(ħ/2mω) is 1.9 Å. The polaron is bound by 994 meV, and its mass is 4200. The bands' mixing, which is left out, would make the polaron heavier. By direction and band, the masses run from about 12 to 300 or more, so one mass stands for them only roughly. The polaron's binding and mass are unsure, since so strongly coupled a carrier may well trap itself and hop, which a large polaron's model doesn't describe. None of these numbers for the electrons counts as a value, since their band is so far from a parabola that the fitted conductivity mass may be far too light.", "Holes, at Γ: the conductivity mass is 3.3, and α uses ⟨√m⟩² = 3.3. Summed over the polar modes, α is 4.99, and with a mean phonon of 56 meV the length √(ħ/2mω) is 4.5 Å. The polaron is bound by 303 meV, and its mass is 14. So heavy a carrier, with so short a length, may really be a small polaron, which this model doesn't describe.", "The remaining notes are on the crystal's structure and ground state.", "Learned potentials relaxed some other structures of this formula and put them higher, and DFT didn't calculate them, so one may still be lower."]}, "run_times": {"this_property": ["r²SCAN DFPT Γ-point phonons, permittivity and Born charges with their ground state (32 atoms, 24 k-points, 96-point k-mesh for the field's response in a reduced basis): 28 min on 16 vCPUs (Intel Xeon).", "r²SCAN single point with band energies, 2 runs (32 atoms, 24 k-points): 25 s (bands at 56 k-points) and 40 s (bands at 99 k-points) on 16 vCPUs (AMD EPYC).", "r²SCAN single point with band energies (32 atoms, 24 k-points, bands at 1 k-point): 20 s on 4 vCPUs (AMD EPYC).", "Together these used 7.8 vCPU-hours."]}}